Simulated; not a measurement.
{"material": "amorphous W₈₀N₂₀", "nominal_atomic_percent": {"N": 20, "W": 80}, "how_its_cells_were_made": "The learned potential PET-MAD-S 1.6 cooled 6 melts of about 100 atoms (starting temperature 4400 to 4500 K) at 98 to 860 K/ps, with its pressure corrected to DFT's, to 45% of their starting temperature, and then to 300 K in a few ps. VASP, in r²SCAN at one k-point, without spin, then relaxed each glass's atoms and volume at 0 K. Springs keep nitrogen atoms from pairing while a cell is hot, so a real melt might lose that nitrogen as gas. So fast a quench leaves more disorder than a real glass has, and the composition may really crystallise or unmix.", "cell": "Number 3 of 6. One cell's values scatter about the glass's.", "atoms_in_the_cell": {"N": 20, "W": 80}, "structure": {"method": "A learned potential's quench, relaxed in r²SCAN by VASP.", "cubic_cell_side_angstrom": 11.347, "positions_angstrom": {"N": [[3.16, 8.33, 9.94], [6.69, 4.44, 10.7], [7.81, 10.04, 0.12], [2.32, 7.11, 1.68], [10.4, 2.2, 5.42], [5.82, 8.91, 4.64], [10.01, 6.44, 8.68], [5.93, 1.92, 0.26], [4.84, 8.07, 1.83], [2.58, 9.74, 2.64], [7.71, 8.38, 2.52], [8.69, 2.49, 0.96], [7.18, 8.49, 8.25], [5.69, 5.7, 2.98], [1.62, 5.76, 8.86], [8.15, 6.88, 0.25], [5.86, 11.19, 2.21], [0.19, 7.96, 10.97], [0.33, 3.7, 10.0], [8.31, 3.03, 7.6]], "W": [[8.87, 3.77, 5.85], [9.93, 9.4, 11.14], [4.34, 9.97, 1.73], [10.6, 2.03, 1.75], [6.52, 10.87, 4.29], [9.85, 3.08, 10.54], [4.44, 7.01, 5.82], [2.1, 2.59, 3.17], [8.37, 3.63, 2.82], [10.62, 7.84, 5.22], [7.64, 8.03, 4.69], [9.08, 6.21, 6.78], [1.98, 7.44, 5.49], [9.55, 10.19, 4.72], [3.98, 3.09, 5.45], [10.33, 10.58, 8.9], [0.03, 5.36, 5.75], [1.96, 0.08, 8.14], [6.39, 8.13, 0.41], [6.88, 1.63, 1.98], [0.54, 9.84, 6.5], [3.03, 1.44, 10.23], [2.58, 4.96, 1.43], [5.39, 5.04, 0.84], [4.75, 3.89, 3.15], [1.2, 8.95, 1.19], [3.34, 10.23, 10.69], [8.82, 0.57, 0.08], [8.38, 4.78, 0.5], [0.98, 9.58, 3.8], [10.19, 6.87, 0.6], [2.31, 4.89, 4.34], [11.1, 4.63, 1.62], [1.08, 2.75, 6.25], [0.57, 0.14, 10.94], [9.84, 8.32, 2.67], [6.54, 2.34, 4.7], [3.3, 7.0, 8.39], [7.61, 10.1, 9.41], [3.83, 9.5, 4.62], [6.84, 5.17, 4.9], [7.4, 6.45, 2.29], [9.46, 5.83, 3.8], [10.44, 0.72, 6.79], [5.5, 2.9, 9.89], [5.99, 11.29, 11.17], [0.39, 1.98, 8.85], [2.4, 0.53, 5.36], [5.61, 5.98, 9.75], [7.92, 4.4, 9.04], [6.62, 6.74, 7.24], [0.82, 6.68, 2.96], [8.28, 7.2, 9.49], [11.15, 4.83, 8.48], [8.88, 1.28, 4.24], [3.9, 6.64, 3.1], [4.1, 2.49, 1.0], [4.82, 0.5, 6.15], [6.09, 9.37, 6.67], [5.21, 0.18, 8.71], [2.06, 0.34, 1.78], [3.26, 4.48, 10.09], [3.46, 2.42, 7.86], [0.19, 0.78, 4.15], [8.66, 1.48, 8.83], [7.96, 10.34, 2.21], [8.93, 9.07, 7.08], [4.43, 0.98, 3.41], [4.97, 4.72, 7.53], [2.36, 4.9, 7.13], [3.35, 9.43, 7.19], [6.38, 2.55, 7.29], [7.63, 0.17, 6.74], [3.83, 7.33, 0.2], [1.15, 9.05, 9.6], [5.28, 8.68, 9.31], [0.4, 7.33, 7.77], [10.58, 10.81, 2.03], [11.01, 3.56, 3.98], [1.34, 2.96, 0.2]]}}, "density": {"method": "The volume that VASP's r²SCAN gave after the learned potential's quench.", "known_error": "Against 31 measured amorphous metals it was 3% high on average, and its root-mean-square error in a change was 9%.", "g_per_cm3": 17.0}, "resistivity": {"method": "Calculated by the Kubo–Greenwood formula, in r²SCAN without spin, by our plane-wave PAW DFT code, at 500 eV on a shifted 3×3×3 mesh. The formula's delta function is broadened to a half-width of 0.1 eV at 1/e of its height. The conductivity is averaged over the axes. The structure is VASP's relaxed one, with no thermal motion, so the temperature enters only by the Fermi function. Spin–orbit coupling, localisation beyond the cell, and a real sample's impurities, voids and surfaces are left out.", "known_error": "It narrowly missed our bar on 93 measured amorphous metals with under 40% of Mn, Fe and Co. It was about 10% low on average, and the root-mean-square error of the logarithm was 26% (32% among films), against 53% for one constant. By a split made afterwards, the 71 that are based on transition metals give 21% against 28%, with 83% of clearly different pairs in the right order, where our bar is 85%. All ten that measure over 300 µΩ cm came out at 0.4 to 0.7 of that. Only one of the 93 held nitrogen, and none was a boride or phosphide of an early transition metal.", "cautions": ["Some of these results are doubtful; see the notes after them."], "at_300_k_microohm_cm": 166.0, "at_other_broadenings_microohm_cm": {"0.05 eV": 156.0, "0.2 eV": 164.0, "0.4 eV": 158.0}, "notes_on_the_results": {"cautions": ["In this cell, the program found no broadening at which the conductivity is level at 300 K.", "Among the checked alloys that were calculated at 100 to 200 µΩ cm, one constant did as well as this method (22%), so a small difference from another such alloy may not be real."]}}, "density_of_states": {"method": "Our sums over the same levels, in r²SCAN without spin, by our plane-wave PAW DFT code, each broadened by exp(−x²/s²) with s = 0.15 eV, and counting both spins.", "known_error": "It wasn't checked against measurements. A measured Sommerfeld coefficient is larger than the bare one, by the electrons' coupling to vibrations and spins.", "at_the_fermi_level_per_ev_and_atom": 0.54}, "run_times": ["r²SCAN ground state and Kubo–Greenwood sums in our DFT code (100 atoms): 227 s on 16 vCPUs (AMD EPYC)."]}